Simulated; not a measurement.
{"material": "amorphous Sb₁₈Te₈₂", "family": "chalcogenide glasses", "design": {"Ge": 0, "As": 0, "Sb": 18, "Si": 0, "Ga": 0, "chalcogens": {"Te": 100}}, "nominal_atomic_percent": {"Sb": 18, "Te": 82.0}, "method": "One small cell of this glass, which a learned potential quenched from the melt. r²SCAN-D3 in the DFT code relaxed the atoms without spin, in a cell whose volume the potential had set, and HSE06 was run on the result. A gap lies between a cell's highest filled and lowest empty levels at Γ. The gap without tail states leaves about four orbitals per hundred atoms out of each band. The formation energy is from the elements' crystals, with no correction. The quench is many orders of magnitude faster than any real melt's, and the glass has no hydrogen or pores, so a deposited film may be denser or lighter. This composition may crystallise or unmix when it is really melted. In tests r²SCAN-D3 lowered the potential's resting cells by 20 to 75 meV/atom, so the potential's structures are approximate. No glass with Sb and without Ge was compared with measurements. In such selenides this potential has given Sb four Se at 2.72 Å, where measured Ge–Ga–Sb–Se glasses have three at 2.58 Å, so this network may be its artefact.", "check_against_measurements": "None of these values has been checked against measurements.", "atoms_in_the_cell": {"Sb": 14, "Te": 64}, "shows_crystalline_order": false, "formation_energy_ev_per_atom": 0.036, "r2scan_gap_ev": 0.431, "r2scan_gap_without_tail_states_ev": 0.864, "hse06_gap_ev": 0.554, "hse06_gap_without_tail_states_ev": 1.148, "relaxation": {"converged": true, "steps": 32, "energy_change_ev": -3.736, "largest_force_left_ev_per_angstrom": 0.069}, "structure_from_the_learned_potential": {"cubic_cell_side_angstrom": 13.935, "positions_angstrom": {"Sb": [[10.384, 11.35, 10.124], [12.455, 13.436, 13.035], [1.79, 0.074, 6.755], [10.545, 2.983, 9.289], [5.599, 8.471, 10.627], [8.519, 10.788, 6.718], [11.813, 8.519, 4.221], [6.432, 4.719, 9.75], [8.542, 4.496, 2.689], [9.692, 6.804, 7.953], [1.865, 10.968, 3.734], [0.506, 0.702, 2.704], [9.92, 9.523, 0.506], [1.485, 3.314, 9.634]], "Te": [[12.713, 11.696, 3.225], [1.673, 0.18, 13.887], [2.469, 6.311, 10.003], [8.557, 2.812, 11.416], [4.545, 6.011, 12.006], [4.585, 5.813, 1.577], [11.666, 5.54, 9.666], [10.798, 8.647, 11.696], [2.781, 9.705, 10.418], [2.267, 3.082, 13.933], [11.331, 7.327, 1.64], [5.343, 2.297, 4.668], [5.275, 1.773, 8.752], [8.834, 5.332, 13.908], [9.716, 12.824, 12.489], [2.053, 11.135, 0.421], [8.042, 1.876, 1.725], [13.6, 9.071, 11.514], [3.117, 8.178, 0.727], [1.389, 3.392, 2.654], [6.448, 10.544, 12.456], [6.231, 12.489, 5.376], [7.431, 0.528, 10.257], [5.482, 10.297, 1.391], [3.323, 12.405, 10.672], [12.678, 2.156, 11.642], [7.463, 10.846, 9.489], [11.09, 9.477, 7.501], [5.462, 2.555, 0.712], [9.03, 10.256, 3.543], [0.24, 0.656, 9.195], [10.023, 13.622, 8.156], [6.116, 4.901, 5.297], [11.979, 12.633, 6.31], [7.549, 7.787, 0.385], [4.69, 6.489, 8.17], [7.777, 7.742, 3.852], [0.992, 11.087, 6.614], [10.169, 13.086, 2.775], [3.047, 13.634, 3.802], [3.638, 2.182, 11.08], [4.498, 12.593, 8.037], [5.422, 0.003, 13.493], [8.427, 4.027, 7.493], [13.415, 11.79, 10.495], [0.568, 6.994, 1.051], [0.027, 5.992, 12.394], [11.513, 1.345, 1.373], [12.331, 3.946, 13.762], [6.777, 12.794, 1.719], [8.148, 6.913, 10.602], [2.777, 3.173, 7.087], [7.132, 8.232, 6.553], [3.589, 9.852, 7.239], [3.786, 6.108, 4.203], [11.268, 5.937, 5.46], [0.729, 7.778, 4.153], [1.046, 7.091, 6.93], [13.19, 1.185, 5.599], [4.535, 9.883, 4.334], [11.187, 3.867, 3.433], [7.469, 1.056, 5.943], [13.072, 10.665, 0.561], [0.325, 4.461, 6.255]]}}, "structure_relaxed_by_dft": {"cubic_cell_side_angstrom": 13.935, "positions_angstrom": {"Sb": [[10.174, 11.345, 10.482], [12.887, 13.479, 13.028], [1.643, 0.007, 6.722], [10.764, 3.013, 9.699], [5.816, 8.261, 10.418], [8.47, 10.578, 6.916], [11.837, 8.592, 4.467], [6.443, 4.478, 9.746], [9.232, 5.395, 2.192], [9.635, 6.702, 8.034], [1.638, 10.685, 4.092], [0.369, 0.614, 2.841], [9.789, 9.646, 0.564], [1.075, 3.467, 8.904]], "Te": [[12.569, 11.655, 2.966], [1.898, 0.213, 13.723], [2.566, 6.329, 9.774], [8.682, 2.889, 11.95], [4.471, 5.943, 11.763], [5.129, 5.532, 1.319], [11.821, 5.634, 9.685], [10.624, 8.867, 11.888], [2.753, 10.017, 10.889], [1.876, 3.012, 0.204], [11.356, 7.539, 1.831], [6.489, 1.928, 3.799], [5.071, 1.724, 8.363], [10.194, 5.28, 13.39], [9.505, 13.131, 12.77], [2.419, 10.928, 0.954], [7.825, 2.373, 1.288], [13.828, 9.455, 11.206], [3.288, 8.167, 0.762], [1.56, 3.197, 3.001], [6.549, 10.077, 12.505], [6.182, 12.404, 5.527], [7.681, 0.4, 10.858], [5.235, 10.641, 1.839], [2.807, 12.868, 10.544], [13.123, 2.371, 11.544], [7.124, 11.125, 9.911], [11.022, 9.609, 7.967], [5.211, 2.838, 0.293], [9.113, 10.108, 4.073], [13.243, 1.239, 8.762], [9.562, 13.868, 8.525], [6.661, 4.397, 5.044], [11.934, 12.156, 6.432], [7.588, 7.84, 0.736], [4.695, 5.752, 7.833], [7.305, 7.996, 3.901], [0.673, 10.981, 6.985], [10.275, 13.102, 2.302], [2.753, 13.455, 4.07], [3.213, 2.077, 10.41], [4.352, 12.745, 7.988], [5.321, 13.774, 13.08], [8.658, 3.976, 7.679], [13.129, 12.239, 10.499], [1.063, 6.601, 0.717], [0.372, 6.533, 11.92], [11.449, 1.706, 1.444], [12.658, 4.083, 0.027], [6.52, 13.056, 1.517], [8.083, 6.631, 10.745], [2.358, 3.064, 6.399], [7.001, 8.133, 6.889], [3.427, 9.821, 7.678], [4.416, 5.697, 3.983], [10.852, 6.096, 5.416], [0.859, 7.575, 4.029], [0.789, 7.036, 6.789], [12.995, 0.895, 5.398], [4.201, 9.777, 4.889], [11.052, 3.582, 3.517], [8.038, 0.579, 6.197], [13.304, 10.645, 0.378], [13.723, 4.517, 6.165]]}}, "run_times": ["a learned potential's quench at 0.5 K/ps in LAMMPS, 4 melts to a run, 4 runs (400 atoms): 7,169 to 7,253 s each on 4 vCPUs (AMD EPYC).", "a learned potential's quench of 6 small cells in LAMMPS (79 atoms): 345 s on 4 vCPUs (AMD EPYC).", "r²SCAN-D3 relaxation, 6 runs (78 to 79 atoms): 245 to 632 s each on 16 vCPUs (AMD EPYC, Intel Xeon).", "r²SCAN-D3 single point, 6 runs (78 to 79 atoms): 10 to 37 s each on 16 vCPUs (AMD EPYC, Intel Xeon).", "HSE06 single point, 6 runs (78 to 79 atoms): 29 to 48 s each on 16 vCPUs (AMD EPYC)."]}